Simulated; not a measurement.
{"formula": "Sc6PtAl5", "space_group": "Cmmm", "property": "orbital make-up of the electronic states", "method": {"name": "r²SCAN, with Löwdin's projections of the states", "program": "our DFT code", "known_error": "In our tests on 61 crystals, our DFT code and VASP agreed within 0.05 eV on a centre and 1 point on a share nine times in ten, but another choice of orbitals often changes a share by 10 to 60% of itself, and typically moves a centre by 0.1 eV, or by 0.3 for an early metal's d and 0.7 for a metal's p."}, "notes": ["Our DFT code projects the states on free atoms' orbitals, made orthogonal by Löwdin's method, and our own script averages over energy, so counts and shares are approximate.", "A shell's centre is the mean energy of the middle 80% of its filled states, over all its element's atoms, and its marks are the means around their 10% and 90% points. Its count includes its share of the bonds, so a formally empty shell has one too.", "Energies are from the Fermi level, and states are counted down to −12 eV, or −17 for Sc 3d and Al 3p. A shell may have gaps between its marks, so its centre is a mean and needn't be a level. Weight in a distant band can pull a mark far out, and the centre too.", "Densities of states are of both spins, and are converged to about 5%, except beside narrow peaks and in dips. Those at the Fermi level are averaged over about 0.1 eV, so beside a steep edge they take in its tail.", "The rest of the states lies in shells that aren't named, such as most elements' outer s, or in no orbital, as between the atoms. Most metals' empty p shells aren't projected on, so their neighbours' counts and shares take in part of that weight.", "The d shell of Sc is wide enough to take in part of the neighbours' states, so its weight in the filled states and at the Fermi level can be too high.", "These states are calculated without spin–orbit coupling, which would split Pt 5d."], "values": {"filled_shells": {"Sc 3d": {"electrons_per_atom": 1.9, "centre_eV": -2.23, "lower_mark_eV": -5.1, "upper_mark_eV": -0.4}, "Pt 5d": {"electrons_per_atom": 8.9, "centre_eV": -3.97, "lower_mark_eV": -4.6, "upper_mark_eV": -2.7}, "Al 3p": {"electrons_per_atom": 2.4, "centre_eV": -2.88, "lower_mark_eV": -5.9, "upper_mark_eV": -1.1}}, "states_at_the_fermi_level_per_eV_per_atom": 0.54, "mean_states_per_eV_per_atom_in_ranges_from_the_fermi_level": {"−1.5 to 0 eV": 0.43, "−0.3 to 0 eV": 0.38, "0 to 0.3 eV": 0.96, "0 to 1.5 eV": 1.24}, "shares_at_the_fermi_level_percent": {"Sc 3d": 63, "Al 3p": 14, "Pt 5d": 11, "the rest": 11}, "states_at_the_fermi_level_per_eV_per_atom_of_its_element": {"Sc 3d": 0.68, "Pt 5d": 0.74, "Al 3p": 0.18}}, "structure": {"cell": {"a": 4.775, "b": 14.348, "c": 6.647}, "sites": [["Sc", "4k", 0, 0, 0.2452], ["Sc", "8n", 0, 0.3368, 0.2476], ["Pt", "2b", 0.5, 0, 0], ["Al", "2c", 0.5, 0, 0.5], ["Al", "4i", 0, 0.1699, 0], ["Al", "4j", 0, 0.17, 0.5]], "relaxed_in": "r²SCAN", "starting_structure": "a calculated one from the Alexandria database"}, "ground_state": {"method": "r²SCAN", "program": "our DFT code", "energy_above_hull_meV_per_atom": 57, "magnetic_order": "none"}, "notes_on_the_results": {"notes": ["Within 1.5 eV of the Fermi level the density of states, per eV and atom and averaged over about 0.1 eV, is highest (1.49) at +1.25 eV. Within 1.5 eV of the Fermi level it is lowest (0.33) at −0.30 eV."]}, "run_times": {"this_property": ["Our DFT code, r²SCAN single point with density of states (12 atoms, 384 k-points, 2,250-point k-mesh for the density of states): 41 s on 16 vCPUs (AMD EPYC)."]}}